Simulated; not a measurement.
{"formula": "EuO", "space_group": "Fm-3m", "property": "the thermal expansion, the Grüneisen parameter, and the volume and bulk modulus when warm", "method": {"name": "quasi-harmonic phonons, starting from the crystal as relaxed in r²SCAN", "program": "The DFT code; the learned potential PET-OMat", "settings": {"functional": "PBEsol", "axes": false}, "run_in": "PBEsol", "by_quantity": ["bulk modulus: PBEsol, Reuss's bound at 300 K, on the crystal relaxed again in that", "Grüneisen parameter, linear thermal expansion: PBEsol, quasi-harmonic to first order, at 300 K, on the crystal relaxed again in that", "heat capacity: PBEsol, quasi-harmonic to first order, at constant pressure, with the electrons' part, if any, at 300 K, on the crystal relaxed again in that", "mean linear thermal expansion: PBEsol, quasi-harmonic to first order, on the crystal relaxed again in that"], "in_general": "Phonons at a few wavevectors are calculated with the crystal pulled and pushed, after relaxing it in the chosen functional. Grüneisen's relation gives the expansion, at the volume of 0 K. Further anharmonicity and magnetic disorder are left out. For 50 simple crystals at 300 K, PBEsol and r²SCAN were typically 5–10% off measurement, and one time in ten a quarter off (Adachi, 2009; Corruccini and Gniewek, 1961; others). The DFT code gives the forces and stresses. Our own scripts take the compliance and the phonons by finite differences, and sum over the modes. Learned potentials, on structures that they relaxed, usually guide the choice of wavevectors and swelling.", "caveats": ["Learned potentials only chose its wavevectors and screened its stability.", "Here the full approximation takes each frequency as a straight line in the strain. In our test on seven cubic crystals, a fifth to a third of its rise over the first-order value came from that simplification.", "The ground state's runs didn't search the filling of the open d or f shell, so a state of lower energy, perhaps with a gap, may have been missed.", "This first-order formula was chosen here over the full quasi-harmonic one because it matched measured expansions better, and this crystal may have been among those compared."]}, "structure": {"cell": {"a": 5.047}, "sites": [["Eu", "4a", 0, 0, 0], ["O", "4b", 0.5, 0.5, 0.5]], "relaxed_in": "r²SCAN", "starting_structure": "a measured one from the Crystallography Open Database"}, "values": {"mean_linear_thermal_expansion_at_300_K_by_PBEsol_in_10⁻⁶/K": 13.4, "mean_linear_thermal_expansion_from_300_to_1000_K_by_PBEsol_in_10⁻⁶/K": 14.2, "mean_Grüneisen_parameter_at_300_K_by_PBEsol": 1.75, "thermal_pressure_coefficient_at_300_K_by_PBEsol_in_MPa/K": 4.38, "Reuss_bulk_modulus_at_300_K_by_PBEsol_in_GPa": "105.8 (and 112.5 at 0 K without vibrations)", "heat_capacity_at_constant_pressure_at_300_K_by_PBEsol_in_J/(K·mol_of_atoms)": 23.7, "volume_at_300_K_with_vibrations_by_PBEsol_in_Å³_per_atom": "15.54 (and 15.31 without them)", "mean_linear_thermal_expansion_at_300_K_in_the_full_quasi-harmonic_approximation_by_PBEsol_in_10⁻⁶/K": 14.4, "share_of_the_positive_part_of_the_expansion_at_300_K_that_modes_with_a_negative_Grüneisen_parameter_cancel_by_PBEsol_in_%": 0}, "notes_on_the_results": {"notes": ["Thermal expansion, quasi-harmonic to first order, in the DFT code with PBEsol, after relaxing the crystal again in that method, to 15.31 Å³ per atom. Its largest moment there is 6.51 μB, where r²SCAN gave 6.65. The phonons are frozen waves at 5 special wavevectors, in supercells of up to 8 atoms, with the crystal pulled and pushed by up to 0.8%. The wavevectors were chosen by the learned potential PET-OMat, which gives 15.2 × 10⁻⁶/K for the mean coefficient, on a structure that the potential relaxed and DFT didn't. In our tests such a set typically missed a denser one's mean coefficient by 1%, and one time in ten by 4%.", "At 300 K the mean linear coefficient is 13.4 × 10⁻⁶/K. The mean coefficient is 7.3 at 100 K, 11.8 at 200 K, 13.9 at 400 K, 14.2 at 500 K, 14.4 at 700 K, 14.4 at 1000 K and 14.3 at 1300 K, and averages 14.2 from 300 to 1000 K. The modes and the stiffness are kept as at 0 K, so a real crystal's coefficient usually rises further when hot.", "At 300 K the coefficient is the mean Grüneisen parameter, 1.75, times the heat capacity, 2.50 J/(K cm³), over three times the bulk modulus, 109.3 GPa by Reuss's bound, all at the volume that zero-point motion gives at 0 K. The first two multiply to the thermal pressure coefficient, by which the pressure rises at fixed volume: 4.38 MPa/K. The full quasi-harmonic approximation, which lets the crystal soften as it swells, gives 14.4 × 10⁻⁶/K, which is no surer. Here the full approximation takes each frequency as a straight line in the strain. In our test on seven cubic crystals, a fifth to a third of its rise over the first-order value came from that simplification.", "The lower half of the modes, at 111 cm⁻¹ on average and with 98% of their kinetic energy on Eu, have a Grüneisen parameter of 1.50, and add 6.0 × 10⁻⁶/K to the mean coefficient. For the upper half (301 cm⁻¹, 98% on O) those are 2.17 and 7.5. In our test, a finer set of wavevectors typically moved such a parameter by under 0.1, but by up to 0.4, and a frequency by up to 6%. The electrons add −0.1 × 10⁻⁶/K to the mean coefficient. No mode at these wavevectors has a negative Grüneisen parameter.", "Zero-point motion changes the static crystal's volume by +0.71%, and warming to 300 K by a further +0.78%, which makes 15.54 Å³ per atom. That takes the bulk modulus from the static crystal's 112.5 GPa to 105.8. The heat capacity at 300 K is 23.2 J/(K·mol of atoms) at constant volume, and 23.7 at constant pressure. Of each, 0.5 is the electrons'.", "The calculated modes' frequencies follow, in cm⁻¹ at the volume of 0 K, with each one's Grüneisen parameter under an even pressure in brackets. At q = (1/4, 1/4, 1/4), which stands for 12.5% of the zone: 2 × 71 (2.35), 115 (1.33), 2 × 292 (2.40), 303 (2.00). At q = (1/2, 0, 0), which stands for 12.5% of the zone: 2 × 76 (0.32), 115 (2.08), 2 × 267 (2.74), 328 (1.92). At q = (3/4, 1/4, 1/4), which stands for 37.5% of the zone: 101 (1.70), 111 (1.64), 148 (1.26), 295 (2.23), 301 (2.15), 315 (1.87). At q = (1/2, 1/2, 0), which stands for 25.0% of the zone: 91 (2.72), 105 (0.57), 146 (1.49), 269 (2.47), 321 (2.07), 339 (1.76). At W, which stands for 12.5% of the zone: 124 (1.78), 2 × 127 (0.98), 2 × 275 (2.29), 336 (1.90). Here q is in the reciprocal axes of the conventional cell.", "In DFT the crystal is stable at the wavevectors that were calculated, near the volume that zero-point motion gives it, and hasn't been tested elsewhere. The electrons are smeared by 0.25 eV, which can hide an instability that comes from states near the Fermi level. The crystal is stable throughout the zone in the learned potential PET-OMat, on a structure that the potential relaxed and DFT didn't. Left out are defects, melting and other changes of phase, and any anharmonicity beyond the modes' shift with strain. The spins keep their order at 0 K, so what its loss does to the volume, which makes Invar and other magnets shrink, is left out too. Eu keeps one valence at every temperature here, though in some real metals that changes, and the volume with it."], "on_the_method": {"caveats": ["The wavevectors were chosen by the learned potential PET-OMat, which gives 15.2 × 10⁻⁶/K for the mean coefficient, on a structure that the potential relaxed and DFT didn't. In our tests such a set typically missed a denser one's mean coefficient by 1%, and one time in ten by 4%.", "For the upper half (301 cm⁻¹, 98% on O) those are 2.17 and 7.5. In our test, a finer set of wavevectors typically moved such a parameter by under 0.1, but by up to 0.4, and a frequency by up to 6%."]}}, "run_times": {"this_calculation": ["PBEsol single point, 16 runs (spin-polarised): from 1 s (2 atoms, 7×7×7 k-mesh) to 2.1 min (8 atoms, 240 k-points) on 4 vCPUs (Intel Xeon), summing to 16 min.", "PBEsol single point, 3 runs (8 atoms, spin-polarised): from 46 s (294 k-points) to 82 s (280 k-points) on 16 vCPUs (Intel Xeon), summing to 3.3 min.", "PBEsol relaxation, 2 runs (2 atoms, spin-polarised): 14 s (19×19×19 k-mesh, 4 steps) and 29 s (14×14×14 k-mesh, 5 steps) on 4 vCPUs (Intel Xeon).", "The learned potential PET-OMat, relaxation, and quasi-harmonic phonons in supercells (2-atom unit cell): 26 s on 4 vCPUs (AMD EPYC).", "Together these used 2.0 vCPU-hours."]}}